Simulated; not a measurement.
{"formula": "Cd8Te7Se", "space_group": "F-43m", "property": "point defect", "of": {"defect": "Te vacancy", "site": ["Te", "4a", 0, 0, 0]}, "method": {"name": "r²SCAN+rVV10 supercell at one k-point, searched from several starting structures in PBEsol, corrected for its size, and set against HSE06's band edges, with the energies of the states that are stable or nearly so from a larger supercell of 128 atoms", "program": "VASP 6.6.1, with our DFT code for the band edges and the permittivity, and pydefect 0.10.1 for the correction", "known_error": "Seven anion vacancies' levels were 0.6 eV from measured ones on average; formation energies were 0.5 eV off for Schottky and Frenkel pairs, nearly all in halides, and a like calculation of neutral oxygen vacancies was 0.8 eV off; those tests had no larger supercell."}, "notes": ["An element's sites are numbered in the order in which the structure lists them.", "The remaining notes are on the crystal's structure and ground state.", "Without spin–orbit coupling, a narrow gap in r²SCAN+rVV10 of a compound of Sb, Te, Hg or Tl can be too wide as well as too narrow.", "With spin–orbit coupling a gap in r²SCAN+rVV10 is usually too narrow, so it needn't be nearer the real one than the gap without."], "caution": "Some of these results are doubtful; see the notes after them.", "values": {"host_band_gap_eV": 1.4, "stable_charges": [2, 0], "further_charges_may_be_stable": true, "transition_levels": [{"charges": "+2/0", "above_valence_band_eV": 0.72, "below_conduction_band_eV": 0.67}], "formation_energy_with_fermi_level_at_valence_band_top_eV": {"+2": 0.1, "0": 1.54}, "formation_energy_with_fermi_level_in_mid_gap_eV": 1.49, "growth_for_these_energies": {"favours_the_defect": "most", "chemical_potentials_from_elements_at_0_K_eV": {"Te": -1.03}, "in_equilibrium_with": ["the phases into which the crystal would decompose, in its place", "elemental Cd", "solid CdSe from the Materials Project"]}, "opposite_growth": {"chemical_potentials_from_elements_at_0_K_eV": {"Te": 0.0}, "in_equilibrium_with": ["the phases into which the crystal would decompose, in its place", "elemental Te"], "adds_to_formation_energy_eV": 1.03}}, "structure": {"cell": {"a": 12.931}, "sites": [["Cd", "16e", 0.1254, 0.1254, 0.1254], ["Cd", "16e", 0.6201, 0.6201, 0.6201], ["Te", "4a", 0, 0, 0], ["Te", "24g", 0.5011, 0.25, 0.25], ["Se", "4b", 0.5, 0.5, 0.5]], "relaxed_in": "r²SCAN+rVV10", "starting_structure": "an ordered model of a disordered alloy, made by putting other elements into a structure from the Materials Project or the Crystallography Open Database and relaxing it with the learned potential PET-OMat"}, "ground_state": {"method": "r²SCAN+rVV10", "program": "our DFT code", "energy_above_hull_meV_per_atom": 7, "magnetic_order": "none"}, "notes_on_the_results": {"notes": ["Charges from +2 to 0 were calculated, in a supercell of 64 atoms whose images lie 12.9 Å apart. There, at one mean-value k-point, away from Γ, VASP relaxed 14 defect structures with PBEsol, and then, with r²SCAN+rVV10, the best at each charge that the defect held. A relaxation stops, often at its first step in the second functional, once it is predicted to gain under 4 meV more in the first or 8 meV in the second, and that gain is counted. One that runs out of steps may have up to 50 meV left. The size correction (after Kumagai and Oba) uses a static permittivity of 10.5. Each of two sites of Te had its own search through the charges. The numbers here are for the site Te1, on which the defect costs least in r²SCAN+rVV10, to within 0.1 eV, in mid-gap.", "Aligned by the mean electrostatic potential, HSE06's valence-band top lies 0.22 eV below r²SCAN+rVV10's, and its conduction-band bottom 0.21 eV above r²SCAN+rVV10's, whose gap is 0.97 eV with the supercell's settings. These values leave out spin–orbit coupling, which narrows the ground state's gap by 0.25 eV. Unless it is said below, a deep level stays put while those edges move, so its depth changes by that edge's shift.", "With r²SCAN+rVV10, VASP also relaxed the states that are stable or nearly so in a larger supercell, of 128 atoms whose images lie 18.3 Å apart, and corrected them likewise. That changed their energies by −0.02 eV at +2 and +0.03 eV at 0. The results include those changes, while the structures and any other state's energy are the first cell's. Counting from the valence-band top, the first cell alone gave (+2/0) at 0.69 eV.", "The level (+2/0) takes more than one electron at once (negative U), and there the charge +1 lies 0.62 eV higher by a hydrogen-like estimate.", "At a charge of +2, its 4 nearest Cd (at first 2.81 Å away) move about 0.7 Å outwards. At a charge of 0, its 4 nearest Cd (at first 2.81 Å away) move by up to 0.7 Å outwards and 0.8 Å inwards.", "These energies put the crystal 7 meV per atom above its competing phases of other formulas, which is within the functional's error, so it is taken as level with them, which narrows the chemical potentials' range or fixes them.", "No run was made at a negative charge, since the search stops where PBEsol shows no level of the defect's own for more electrons, so such a state isn't ruled out.", "The levels on the other site are only for information, and are from r²SCAN+rVV10's energies in the first supercell, counted from HSE06's valence-band top. On Te2 it costs 0.14 eV more in mid-gap, and has (+2/0) at 0.73 eV.", "The remaining notes are on the crystal's structure and ground state.", "The ground state's band edges weren't searched for again with spin–orbit coupling, so its gap with that may be too wide."]}, "run_times": {"this_property": ["Our DFT code, r²SCAN single point, 2 runs (16 atoms): 13 s (16 k-points) and 24 s (4×4×4 k-mesh) on 4 vCPUs (AMD EPYC).", "Our DFT code, r²SCAN single point with band energies, 3 runs (16 atoms): from 15 s (16 k-points, bands at 2 k-points) to 37 s (16 k-points, bands at 22 k-points) on 4 vCPUs (AMD EPYC), summing to 67 s.", "Our DFT code, HSE06 single point with band energies (16 atoms, 3×3×3 k-mesh, bands at 1 k-point): 1.8 min on 16 vCPUs (AMD EPYC).", "Our DFT code, r²SCAN DFPT Γ-point phonons, permittivity and Born charges with their ground state (16 atoms, 4×4×4 k-mesh, 6×6×6 k-mesh for the density and further k-points of its own for the field's response): 3.1 min on 16 vCPUs (AMD EPYC).", "pydefect, finite-size charge corrections, 12 runs: 2 s each on 4 vCPUs, summing to 24 s.", "Its runs, timed or not, include those on the perfect crystal, and any on an element, but not those behind its hull of competing phases."]}}